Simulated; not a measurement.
{"formula": "Cu3HfSe4", "space_group": "P-43m", "property": "plasma frequency and Fermi velocity", "method": {"name": "r²SCAN", "program": "The DFT code and BoltzTraP2 26.3.1", "known_error": "In our tests on 28 metals, its plasma frequencies missed the measured ones by 13% in the median and were mostly too high, most of all in the magnets Fe and FeSn, at 1.7 and 2.6 times the measured."}, "notes": ["BoltzTraP2 interpolated the bands from 55 irreducible k-points. The sums over the Fermi surface are at 300 K, without spin–orbit coupling. The plasma frequency is Drude's, unscreened. All electrons are taken to have one mean free path λ, which isn't calculated. Correlations that make electrons heavier are left out."], "values": {"plasma_frequency_eV": 2.25, "rms_fermi_velocity_1e5_m_per_s": 2.13, "resistivity_times_mean_free_path_1e-16_ohm_m2": 21.8}, "structure": {"cell": {"a": 5.69}, "sites": [["Cu", "3c", 0, 0.5, 0.5], ["Hf", "1b", 0.5, 0.5, 0.5], ["Se", "4e", 0.2445, 0.2445, 0.2445]], "relaxed_in": "r²SCAN", "starting_structure": "a calculated one from the Alexandria database"}, "ground_state": {"method": "r²SCAN", "program": "dft", "energy_above_hull_meV_per_atom": 74, "magnetic_order": "none"}, "notes_on_the_results": {"notes": ["On their own k-mesh, these sums have 0.98 states per eV and atom at the Fermi level."]}, "run_times": {"this_property": ["r²SCAN single point with band energies, 2 runs (8 atoms, 256 k-points): 15 s (bands at 28 k-points) and 17 s (bands at 55 k-points) on 4 vCPUs (AMD EPYC).", "r²SCAN single point with band energies (8 atoms, 256 k-points, bands at 320 k-points): 25 s on 16 vCPUs (Intel Xeon).", "BoltzTraP2, band interpolation and Boltzmann transport, 2 runs (8 atoms, 3 bands): 3 s (28 irreducible k-points) and 3 s (55 irreducible k-points) on 4 vCPUs (Intel Xeon).", "Together these used 9.2 vCPU-minutes."]}}